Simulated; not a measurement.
{"formula": "C15H21BrO2", "space_group": "P2_1", "property": "electric field gradients and quadrupole couplings", "method": {"name": "r²SCAN+rVV10", "program": "dft", "known_error": "In our tests on 74 crystals, 83 quadrupole couplings of various elements lay typically 10% from the measured ones, and within 25% four times in five, though small ones can be far off."}, "notes": ["The gradients are for atoms at rest. Vzz is the tensor's principal value of largest size. A coupling is the size of eQVzz/h, for the isotope's tabulated quadrupole moment Q (Stone, IAEA, INDC(NDS)-0833, 2021). A site's number counts its element's sites in the structure's order.", "Our tests had no ²H. Where water or a CH₃, NH₃ or NH₄ group turns, a measured coupling is an average, and can be far smaller.", "The remaining notes are on the crystal's structure and ground state.", "In a crystal of molecules, the gap in r²SCAN+rVV10 was typically 35 to 45% narrower than by G₀W₀ in our tests."], "caution": "Some of these results are doubtful; see the notes after them.", "structure": {"cell": {"a": 5.398, "b": 9.107, "c": 13.298, "beta": 96.38}, "sites": [["C", "2a", 0.0089, 0, 0.205], ["C", "2a", 0.075, 0.9493, 0.5696], ["C", "2a", 0.0977, 0.5257, 0.8931], ["C", "2a", 0.1153, 0.4107, 0.7323], ["C", "2a", 0.121, 0.0648, 0.6534], ["C", "2a", 0.1402, 0.7887, 0.5942], ["C", "2a", 0.323, 0.4623, 0.9302], ["C", "2a", 0.3411, 0.3443, 0.7675], ["C", "2a", 0.3767, 0.8555, 0.8061], ["C", "2a", 0.3959, 0.0868, 0.6957], ["C", "2a", 0.4181, 0.7589, 0.6241], ["C", "2a", 0.4424, 0.3709, 0.8671], ["C", "2a", 0.4597, 0.0146, 0.7992], ["C", "2a", 0.4786, 0.2486, 0.7], ["C", "2a", 0.4953, 0.7485, 0.7376], ["H", "2a", 0.0101, 0.0397, 0.7155], ["H", "2a", 0.0369, 0.3964, 0.6543], ["H", "2a", 0.0476, 0.1684, 0.6212], ["H", "2a", 0.029, 0.7453, 0.6515], ["H", "2a", 0.0848, 0.725, 0.5257], ["H", "2a", 0.122, 0.4543, 0.4606], ["H", "2a", 0.1843, 0.0496, 0.2336], ["H", "2a", 0.1779, 0.9831, 0.5067], ["H", "2a", 0.1733, 0.8481, 0.7929], ["H", "2a", 0.3017, 0.2599, 0.2485], ["H", "2a", 0.3232, 0.7495, 0.2699], ["H", "2a", 0.3384, 0.5218, 0.1788], ["H", "2a", 0.3706, 0.0787, 0.855], ["H", "2a", 0.4061, 0.4855, 1.0062], ["H", "2a", 0.3796, 0.8224, 0.1045], ["H", "2a", 0.424, 0.8177, 0.8841], ["H", "2a", 0.4496, 0.637, 0.76], ["H", "2a", 0.4682, 0.4082, 0.5987], ["H", "2a", 0.4802, 0.1491, 0.4881], ["H", "2a", 0.4749, 0.3447, 0.4091], ["H", "2a", 0.5143, 0.0379, 0.6428], ["O", "2a", 0.4527, 0.3014, 0.5981], ["O", "2a", 0.4948, 0.6224, 0.5807], ["Br", "2a", 0.0619, 0.1558, 0.0222]], "relaxed_in": "r²SCAN+rVV10", "starting_structure": "a measured one from the Crystallography Open Database"}, "values": {"sites": {"C1": {"Vzz_1e21_V_per_m2": 2.73, "asymmetry": 0.26}, "C2": {"Vzz_1e21_V_per_m2": -0.57, "asymmetry": 0.56}, "C3": {"Vzz_1e21_V_per_m2": -3.5, "asymmetry": 0.68}, "C4": {"Vzz_1e21_V_per_m2": 2.9, "asymmetry": 0.05}, "C5": {"Vzz_1e21_V_per_m2": -0.64, "asymmetry": 0.64}, "C6": {"Vzz_1e21_V_per_m2": -0.57, "asymmetry": 0.39}, "C7": {"Vzz_1e21_V_per_m2": 2.65, "asymmetry": 0.2}, "C8": {"Vzz_1e21_V_per_m2": 2.75, "asymmetry": 0.21}, "C9": {"Vzz_1e21_V_per_m2": -0.51, "asymmetry": 0.85}, "C10": {"Vzz_1e21_V_per_m2": 0.44, "asymmetry": 0.57}, "C11": {"Vzz_1e21_V_per_m2": 3.96, "asymmetry": 0.12}, "C12": {"Vzz_1e21_V_per_m2": 2.85, "asymmetry": 0.07}, "C13": {"Vzz_1e21_V_per_m2": -0.44, "asymmetry": 0.86}, "C14": {"Vzz_1e21_V_per_m2": 3.55, "asymmetry": 0.19}, "C15": {"Vzz_1e21_V_per_m2": -0.44, "asymmetry": 0.69}, "H1": {"Vzz_1e21_V_per_m2": 2.73, "asymmetry": 0.03, "isotope": "2H", "quadrupole_coupling_size_MHz": 0.189, "highest_NQR_line_MHz": 0.143}, "H2": {"Vzz_1e21_V_per_m2": 2.86, "asymmetry": 0.06, "isotope": "2H", "quadrupole_coupling_size_MHz": 0.198, "highest_NQR_line_MHz": 0.151}, "H3": {"Vzz_1e21_V_per_m2": 2.78, "asymmetry": 0.04, "isotope": "2H", "quadrupole_coupling_size_MHz": 0.192, "highest_NQR_line_MHz": 0.146}, "H4": {"Vzz_1e21_V_per_m2": 2.75, "asymmetry": 0.03, "isotope": "2H", "quadrupole_coupling_size_MHz": 0.19, "highest_NQR_line_MHz": 0.144}, "H5": {"Vzz_1e21_V_per_m2": 2.78, "asymmetry": 0.03, "isotope": "2H", "quadrupole_coupling_size_MHz": 0.192, "highest_NQR_line_MHz": 0.145}, "H6": {"Vzz_1e21_V_per_m2": 2.73, "asymmetry": 0.03, "isotope": "2H", "quadrupole_coupling_size_MHz": 0.189, "highest_NQR_line_MHz": 0.143}, "H7": {"Vzz_1e21_V_per_m2": 2.89, "asymmetry": 0.06, "isotope": "2H", "quadrupole_coupling_size_MHz": 0.2, "highest_NQR_line_MHz": 0.153}, "H8": {"Vzz_1e21_V_per_m2": 2.67, "asymmetry": 0.03, "isotope": "2H", "quadrupole_coupling_size_MHz": 0.185, "highest_NQR_line_MHz": 0.14}, "H9": {"Vzz_1e21_V_per_m2": 2.75, "asymmetry": 0.03, "isotope": "2H", "quadrupole_coupling_size_MHz": 0.19, "highest_NQR_line_MHz": 0.144}, "H10": {"Vzz_1e21_V_per_m2": 2.73, "asymmetry": 0.01, "isotope": "2H", "quadrupole_coupling_size_MHz": 0.189, "highest_NQR_line_MHz": 0.142}, "H11": {"Vzz_1e21_V_per_m2": 2.54, "asymmetry": 0.05, "isotope": "2H", "quadrupole_coupling_size_MHz": 0.176, "highest_NQR_line_MHz": 0.134}, "H12": {"Vzz_1e21_V_per_m2": 2.67, "asymmetry": 0.03, "isotope": "2H", "quadrupole_coupling_size_MHz": 0.185, "highest_NQR_line_MHz": 0.14}, "H13": {"Vzz_1e21_V_per_m2": 2.68, "asymmetry": 0.03, "isotope": "2H", "quadrupole_coupling_size_MHz": 0.185, "highest_NQR_line_MHz": 0.14}, "H14": {"Vzz_1e21_V_per_m2": 2.91, "asymmetry": 0.07, "isotope": "2H", "quadrupole_coupling_size_MHz": 0.201, "highest_NQR_line_MHz": 0.154}, "H15": {"Vzz_1e21_V_per_m2": 2.81, "asymmetry": 0.07, "isotope": "2H", "quadrupole_coupling_size_MHz": 0.194, "highest_NQR_line_MHz": 0.149}, "H16": {"Vzz_1e21_V_per_m2": 2.74, "asymmetry": 0.04, "isotope": "2H", "quadrupole_coupling_size_MHz": 0.189, "highest_NQR_line_MHz": 0.144}, "H17": {"Vzz_1e21_V_per_m2": 2.71, "asymmetry": 0.02, "isotope": "2H", "quadrupole_coupling_size_MHz": 0.187, "highest_NQR_line_MHz": 0.141}, "H18": {"Vzz_1e21_V_per_m2": 3.62, "asymmetry": 0.16, "isotope": "2H", "quadrupole_coupling_size_MHz": 0.25, "highest_NQR_line_MHz": 0.198}, "H19": {"Vzz_1e21_V_per_m2": 3.9, "asymmetry": 0.15, "isotope": "2H", "quadrupole_coupling_size_MHz": 0.27, "highest_NQR_line_MHz": 0.212}, "H20": {"Vzz_1e21_V_per_m2": 2.67, "asymmetry": 0.07, "isotope": "2H", "quadrupole_coupling_size_MHz": 0.184, "highest_NQR_line_MHz": 0.141}, "H21": {"Vzz_1e21_V_per_m2": 2.68, "asymmetry": 0.01, "isotope": "2H", "quadrupole_coupling_size_MHz": 0.185, "highest_NQR_line_MHz": 0.14}, "O1": {"Vzz_1e21_V_per_m2": -16.9, "asymmetry": 0.89, "isotope": "17O", "quadrupole_coupling_size_MHz": 10.4, "highest_NQR_line_MHz": 2.81}, "O2": {"Vzz_1e21_V_per_m2": -17.3, "asymmetry": 0.76, "isotope": "17O", "quadrupole_coupling_size_MHz": 10.7, "highest_NQR_line_MHz": 2.95}, "Br": {"Vzz_1e21_V_per_m2": 73.0, "asymmetry": 0.08, "Vzz_axis": "towards a neighbouring C", "isotope": "79Br", "quadrupole_coupling_size_MHz": 545, "highest_NQR_line_MHz": 273}}}, "ground_state": {"method": "r²SCAN+rVV10", "program": "dft", "energy_above_hull_meV_per_atom": 132, "magnetic_order": "none"}, "notes_on_the_results": {"notes": ["Among the atoms of Br, Vzz lies along 2 different directions.", "By Löwdin's projections, Br's p orbital along the axis of Vzz holds 1.21 electrons, and the two across it 1.94 each on average. These counts move charge from anions to cations, so they compare only between sites with like neighbours, and to about 0.03 electron. In our tests such counts followed large changes of a gradient, but not always those of about 10%.", "Where the asymmetry is near 1, Vzz's sign and axis say little."]}, "run_times": {"this_property": ["r²SCAN+rVV10 single point with electric field gradients (78 atoms, 72 k-points): 33 s on 16 vCPUs (AMD EPYC).", "r²SCAN+rVV10 single point (78 atoms, 72 k-points): 53 s on 16 vCPUs (AMD EPYC).", "Together these used 23 vCPU-minutes."]}}